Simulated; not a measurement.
{"formula": "Ni2RhCu", "space_group": "I4/mmm", "property": "magnetocrystalline anisotropy and orbital moments", "method": {"name": "r²SCAN with spin–orbit coupling, in the projected form, by second variation, summed by tetrahedra", "program": "dft", "known_error": "On 20 ferromagnetic metals in our tests, given their measured structures and orders, it had the measured easy direction for 16 and the anisotropy constant within a factor of two for 10, but another order can reverse its sign. r²SCAN has no unique form for spins that can tilt. On 60 random magnets with small cells, in the DFT code but with smearing, older PAW data and coarser k-meshes, the spin–orbit part in its multicollinear form, which we trust less, differed from the projected form's by a median of 21%, and had the other sign for 6. In the projected form, second variation came within 10% of self-consistent runs for 56 of the 58 of those that had both."}, "notes": ["The anisotropy is for 0 K, and includes the dipolar energy. We haven't tested the orbital moments against measurements.", "The remaining notes are on the crystal's structure and ground state.", "r²SCAN can give a metal moments that are too large, or that the real one lacks, and can choose the wrong order."], "caution": "Some of these results are doubtful; see the notes after them.", "values": {"anisotropy_constant_MJ_per_m3": -0.3, "anisotropy_energy_meV_per_magnetic_atom": -0.029, "easy_plane_at_right_angles_to": "c", "direction_is_clear_of_the_k_point_error": true, "field_that_turns_it_out_of_the_plane_T": 1.3, "spin_magnetisation_T": 0.57, "orbital_moments_μB": {"spins along c": {"Ni": 0.054, "Rh": 0.057, "Cu": 0.006}, "spins along a": {"Ni": 0.052, "Rh": 0.057, "Cu": 0.004}}}, "structure": {"cell": {"a": 3.598, "c": 7.221}, "sites": [["Ni", "4d", 0, 0.5, 0.25], ["Rh", "2a", 0, 0, 0], ["Cu", "2b", 0, 0, 0.5]], "relaxed_in": "r²SCAN", "starting_structure": "a calculated one from the Alexandria database"}, "ground_state": {"method": "r²SCAN", "program": "dft", "energy_above_hull_meV_per_atom": 39, "magnetic_order": "ferromagnetic"}, "notes_on_the_results": {"notes": ["Spin–orbit coupling is added to the collinear state by second variation. In r²SCAN the spin moments within atomic spheres are Ni 0.80, Rh 0.77, Cu 0.10 μB. The magnetic atoms are taken to be those of Ni and Rh.", "The spins lie in the plane at right angles to c. Along c they cost 0.0287 meV per magnetic atom more, so K = −0.295 MJ/m³, to within about 0.071 from the k-points and how they are summed.", "In meV per magnetic atom, the energy along a less that along c is made of −0.0147 from spin–orbit coupling in second variation with smearing, −0.0138 from removing the smearing and −0.0002 from the dipolar fields between the atoms (without a sample's shape). Half the change in each element's spin–orbit energy is Ni −0.2080, Rh +0.1835, Cu +0.0021. That splits what two elements cause together equally between them, and would add up to the first part if second order were exact. The shares leave out what removing the smearing adds, so they are at best a rough guide to which element causes the anisotropy.", "Orbital moments are means over a site's atoms, projected on orthogonalised (Löwdin) atomic orbitals, in second variation, and positive where parallel to the atom's spin.", "As a magnet it has no easy axis, and so no magnetic hardness.", "The elements' parts nearly cancel, so second variation may be far off a self-consistent result.", "The dipolar part is summed over the spin density of the run without spin–orbit coupling. It leaves out each atom's field on itself, taking an atom to be all the points that lie nearest to it.", "In its projected form, r²SCAN sees the spin density only along the direction that is being tested, so a tilt of the spins away from that direction has no exchange field.", "By the DFT code's own check, second variation's spin–orbit part may be off even in sign, through terms of higher order in the coupling or too coarse a k-mesh.", "The finest k-mesh has 23,328 points. The directions' energies are summed on it by tetrahedra, which have no smearing but converge more slowly with the k-mesh. The density, the spin and orbital moments and the elements' shares have a Gaussian smearing of 0.1 eV. The PAW data and the cutoff, of 528 eV, are the defaults of the DFT code.", "The remaining notes are on the crystal's structure and ground state.", "The ground state leaves out spin–orbit coupling, which is strong on Rh, and can change or remove the moments, and with them the order and any gap."]}, "run_times": {"this_property": ["r²SCAN single point (4 atoms, 864 k-points, spin-polarised): 12 s on 4 vCPUs (Intel Xeon).", "NumPy and SciPy, dipolar sum over the spin density: 1 s on 4 vCPUs (Intel Xeon).", "r²SCAN single point with force-theorem magnetic anisotropy, continued from the converged state, 2 runs (4 atoms, 864 k-points, spin-polarised): 82 s (6,912-point k-mesh for the non-self-consistent bands) and 2.6 min (23,328-point k-mesh for the non-self-consistent bands) on 4 vCPUs (Intel Xeon).", "Together these used 17 vCPU-minutes."]}}